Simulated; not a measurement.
{"formula": "PtAsTe4", "space_group": "C2/m", "property": "orbital make-up of the electronic states", "method": {"name": "r²SCAN+rVV10, with Löwdin's projections of the states", "program": "our DFT code", "known_error": "In our tests on 61 crystals, our DFT code and VASP agreed within 0.05 eV on a centre and 1 point on a share nine times in ten, but another choice of orbitals often changes a share by 10 to 60% of itself, and typically moves a centre by 0.1 eV, or by 0.3 for an early metal's d and 0.7 for a metal's p."}, "notes": ["Our DFT code projects the states on free atoms' orbitals, made orthogonal by Löwdin's method, and our own script averages over energy, so counts and shares are approximate.", "A shell's centre is the mean energy of the middle 80% of its filled states, over all its element's atoms, and its marks are the means around their 10% and 90% points. Its count includes its share of the bonds, so a formally empty shell has one too.", "Energies are from the Fermi level, and states are counted down to −12 eV, or −17 for As 4s, As 4p, Te 5s and Te 5p. A shell may have gaps between its marks, so its centre is a mean and needn't be a level. Weight in a distant band can pull a mark far out, and the centre too.", "Densities of states are of both spins, and are converged to about 5%, except beside narrow peaks and in dips. Those at the Fermi level are averaged over about 0.1 eV, so beside a steep edge they take in its tail.", "The rest of the states lies in shells that aren't named, such as most elements' outer s, or in no orbital, as between the atoms. Most metals' empty p shells aren't projected on, so their neighbours' counts and shares take in part of that weight.", "These states are calculated without spin–orbit coupling, which would split Pt 5d and Te 5p."], "values": {"filled_shells": {"Pt 5d": {"electrons_per_atom": 8.8, "centre_eV": -4.19, "lower_mark_eV": -5.7, "upper_mark_eV": -2.4}, "As 4s": {"electrons_per_atom": 1.9, "centre_eV": -10.98, "lower_mark_eV": -14.0, "upper_mark_eV": -3.7}, "As 4p": {"electrons_per_atom": 3.2, "centre_eV": -4.29, "lower_mark_eV": -9.9, "upper_mark_eV": -1.4}, "Te 5s": {"electrons_per_atom": 1.9, "centre_eV": -11.67, "lower_mark_eV": -13.5, "upper_mark_eV": -6.5}, "Te 5p": {"electrons_per_atom": 4.1, "centre_eV": -3.51, "lower_mark_eV": -6.8, "upper_mark_eV": -0.8}}, "states_at_the_fermi_level_per_eV_per_atom": 0.4, "mean_states_per_eV_per_atom_in_ranges_from_the_fermi_level": {"−1.5 to 0 eV": 0.46, "−0.3 to 0 eV": 0.37, "0 to 0.3 eV": 0.45, "0 to 1.5 eV": 0.49}, "shares_at_the_fermi_level_percent": {"Te 5p": 70, "Pt 5d": 11, "As 4p": 7, "As 4s": 5, "Te 5s": 4, "the rest": 3}, "states_at_the_fermi_level_per_eV_per_atom_of_its_element": {"Pt 5d": 0.26, "As 4s": 0.11, "As 4p": 0.18, "Te 5s": 0.025, "Te 5p": 0.42}}, "structure": {"cell": {"a": 13.117, "b": 4.089, "c": 6.943, "beta": 122.54}, "sites": [["Pt", "2a", 0, 0, 0], ["As", "2d", 0, 0.5, 0.5], ["Te", "4i", 0.1442, 0, 0.8254], ["Te", "4i", 0.3687, 0, 0.716]], "relaxed_in": "r²SCAN+rVV10", "starting_structure": "a calculated one from the Alexandria database"}, "ground_state": {"method": "r²SCAN+rVV10", "program": "our DFT code", "energy_above_hull_meV_per_atom": 85, "magnetic_order": "none"}, "notes_on_the_results": {"notes": ["Within 1.5 eV of the Fermi level the density of states, per eV and atom and averaged over about 0.1 eV, is highest (0.64) at +1.35 eV. Within 1.5 eV of the Fermi level it is lowest (0.34) at +0.75 eV."]}, "run_times": {"this_property": ["Our DFT code, r²SCAN+rVV10 single point with density of states (6 atoms, 10×10×10 k-mesh, 19×19×19 k-mesh for the density of states): 44 s on 16 vCPUs (AMD EPYC)."]}}